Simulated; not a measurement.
{"formula": "BiAlTeCl4", "space_group": "I-4", "property": "band gap", "method": {"name": "HSE06, without phonons or spin–orbit coupling, but for the values that name the coupling", "program": "dft", "known_error": "In our tests on 56 compounds of Tl, Pb or Bi, HSE06 without spin–orbit coupling missed the measured gap by 0.5 eV on average, and was usually too wide."}, "notes": ["The change that spin–orbit coupling makes to the gap is from HSE06 made self-consistent with it.", "The gap with the coupling is the one to compare with measurement.", "In our tests on 16 gaps under 4 eV, HSE06 with the coupling was 0.2 eV narrower than measured on average, and it can be 1 eV narrower in an ionic crystal.", "Coordinates of k are in the reciprocal axes of the conventional cell."], "values": {"band_gap_eV": 2.83, "gap_type": "indirect", "valence_top_at": "zone-boundary point k = (0.5, 0.5, 0)", "conduction_bottom_at": "zone-boundary point k = (0.5, 0, 0.5)", "least_direct_gap_eV": 2.86, "least_direct_gap_at": "zone-boundary point k = (0.5, 0.5, 0)", "band_gap_with_spin_orbit_eV": 1.4, "least_direct_gap_with_spin_orbit_eV": 1.44}, "structure": {"cell": {"a": 12.208, "c": 11.465}, "sites": [["Bi", "8g", 0.0581, 0.1652, 0.1242], ["Al", "8g", 0.0728, 0.2997, 0.4576], ["Te", "8g", 0.0556, 0.1585, 0.8612], ["Cl", "8g", 0.0487, 0.1366, 0.3877], ["Cl", "8g", 0.0781, 0.6326, 0.5142], ["Cl", "8g", 0.112, 0.6477, 0.1848], ["Cl", "8g", 0.1845, 0.2947, 0.6028]], "relaxed_in": "r²SCAN+rVV10", "starting_structure": "a measured one from the Crystallography Open Database"}, "ground_state": {"method": "r²SCAN+rVV10", "program": "dft", "energy_above_hull_meV_per_atom": 10, "band_gap_eV": 2.4, "band_gap_with_spin_orbit_eV": 1.08, "magnetic_order": "none"}, "run_times": {"this_property": ["HSE06 single point with band energies (28 atoms, 16 k-points, bands at 2 k-points): 1.9 min on 32 vCPUs (AMD EPYC).", "HSE06 single point with band energies (28 atoms, 4 k-points, bands at 2 k-points): 43 s on 16 vCPUs (AMD EPYC).", "HSE06+SOC single point with band energies (28 atoms, 4 k-points, bands at 2 k-points): 5.3 min on 32 vCPUs (AMD EPYC).", "Together these used 4.0 vCPU-hours."]}}